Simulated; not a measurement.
{"series": "The I2 stacking fault on (0 0 0 1) in wurtzite CdS, by normal strain", "what_changes": "the normal strain", "about": "These values are gathered from the members' own records, and the series may have further members that aren't given here. A pair of members is compared in the methods that have both. The methods disagree on it if two put it in opposite orders, each by more than any stated margin, and it's otherwise too close to tell if one is within that margin. Signs are counted likewise. A percentage is null where the mean size is within the margin. Agreement between methods doesn't show that they're right.", "quantities": [{"quantity": "the fault's energy, in mJ/m²", "methods_and_checks": [{"for": ["−3% of normal strain", "+3% of normal strain"], "about": "r²SCAN relaxed a member in the DFT code, with plane waves and PAW, and any other functional is a single point on that structure, scaled to its own volume but for HSE06 and TASK. The strain lies along the normal, with the plane's lattice held. Every functional's energy is at r²SCAN's constant normal stress, and counts the work done against that, which is most of the strain's effect, so their agreement on it says little. Against measured intrinsic, I2 and single Shockley faults in 20 semiconductors, the median error was 10% (6 mJ/m²) in r²SCAN, 11% in HSE06, 18% in PBEsol and 29% in LDA. r²SCAN missed by a factor of 1.7 to 4.6 in ZnO, where it was low, and in GaN, InN, BeO, ZnS and ZnSe, where it was high. Other stackings' energies weren't checked. The effect of strain or of carriers hasn't been checked against measurements."}, {"for": ["none"], "about": "r²SCAN relaxed a member in the DFT code, with plane waves and PAW, and any other functional is a single point on that structure, scaled to its own volume but for HSE06 and TASK. Against measured intrinsic, I2 and single Shockley faults in 20 semiconductors, the median error was 10% (6 mJ/m²) in r²SCAN, 11% in HSE06, 18% in PBEsol and 29% in LDA. r²SCAN missed by a factor of 1.7 to 4.6 in ZnO, where it was low, and in GaN, InN, BeO, ZnS and ZnSe, where it was high. Other stackings' energies weren't checked."}], "members": [{"member": "−3% of normal strain", "r2SCAN": 15.5, "HSE06": 15.8, "PBEsol": 10.0, "LDA": 5.8}, {"member": "none", "r2SCAN": 12.2, "HSE06": 12.0, "PBEsol": 7.4, "LDA": 4.6}, {"member": "+3% of normal strain", "r2SCAN": 9.7, "HSE06": 9.3, "PBEsol": 5.5, "LDA": 3.6}], "agreement": {"margin": 2.0, "all methods": {"on_each_member's_sign": {"agree": 3, "disagree": 0}, "on_each_pair's_order": {"agree": 1, "disagree": 0, "too_close_to_tell": 2}}, "HSE06 against r2SCAN": {"on_each_member's_sign": {"agree": 3, "disagree": 0}, "on_each_pair's_order": {"agree": 3, "disagree": 0}, "mean_difference": -0.1, "mean_absolute_difference_as_percent_of_the_mean_size": 2.4, "mean_absolute_difference_in_changes_between_members_as_percent_of_their_mean_size": 12.1}, "PBEsol against r2SCAN": {"on_each_member's_sign": {"agree": 3, "disagree": 0}, "on_each_pair's_order": {"agree": 2, "disagree": 0, "too_close_to_tell": 1}, "mean_difference": -4.83, "mean_absolute_difference_as_percent_of_the_mean_size": 38.8, "mean_absolute_difference_in_changes_between_members_as_percent_of_their_mean_size": 22.4}, "LDA against r2SCAN": {"on_each_member's_sign": {"agree": 3, "disagree": 0}, "on_each_pair's_order": {"agree": 1, "disagree": 0, "too_close_to_tell": 2}, "mean_difference": -7.8, "mean_absolute_difference_as_percent_of_the_mean_size": 62.6, "mean_absolute_difference_in_changes_between_members_as_percent_of_their_mean_size": 62.1}}}, {"quantity": "the narrowing of the gap in the repeated cell, in eV", "methods_and_checks": [{"for": ["−3% of normal strain", "+3% of normal strain"], "about": "Repeating the fault confines an edge that it doesn't bind, which lessens a narrowing or makes it negative. A lone fault has no such part. r²SCAN relaxed a member in the DFT code, with plane waves and PAW, and any other functional is a single point on that structure, scaled to its own volume but for HSE06 and TASK. Against 12 measured falls of an exciton's energy at stacking faults, HSE06's narrowing had a median error of 23% (0.03 eV). It was within 15% for six of seven faults in 4H-SiC and 78% too large for the (4,1) fault, and 31 to 52% too small in GaN, ZnO and GaAs. Other boundaries' levels weren't checked. Cells half as long again moved five narrowings by 0.02 eV (14%) on average, and more than doubled 3C-SiC's, which is polar. The effect of strain or of carriers hasn't been checked against measurements."}, {"for": ["none"], "about": "Repeating the fault confines an edge that it doesn't bind, which lessens a narrowing or makes it negative. A lone fault has no such part. r²SCAN relaxed a member in the DFT code, with plane waves and PAW, and any other functional is a single point on that structure, scaled to its own volume but for HSE06 and TASK. Against 12 measured falls of an exciton's energy at stacking faults, HSE06's narrowing had a median error of 23% (0.03 eV). It was within 15% for six of seven faults in 4H-SiC and 78% too large for the (4,1) fault, and 31 to 52% too small in GaN, ZnO and GaAs. Other boundaries' levels weren't checked. Cells half as long again moved five narrowings by 0.02 eV (14%) on average, and more than doubled 3C-SiC's, which is polar."}], "members": [{"member": "−3% of normal strain", "HSE06": 0.035, "r2SCAN": 0.035, "TASK": 0.048}, {"member": "none", "HSE06": 0.023, "r2SCAN": 0.023, "TASK": 0.032}, {"member": "+3% of normal strain", "HSE06": 0.015, "r2SCAN": 0.015, "TASK": 0.022}], "agreement": {"margin": 0.01, "all methods": {"on_each_member's_sign": {"agree": 3, "disagree": 0}, "on_each_pair's_order": {"agree": 2, "disagree": 0, "too_close_to_tell": 1}}, "r2SCAN against HSE06": {"on_each_member's_sign": {"agree": 3, "disagree": 0}, "on_each_pair's_order": {"agree": 2, "disagree": 0, "too_close_to_tell": 1}, "mean_difference": 0.0, "mean_absolute_difference_as_percent_of_the_mean_size": 0.0, "mean_absolute_difference_in_changes_between_members_as_percent_of_their_mean_size": 0.0}, "TASK against HSE06": {"on_each_member's_sign": {"agree": 3, "disagree": 0}, "on_each_pair's_order": {"agree": 2, "disagree": 0, "too_close_to_tell": 1}, "mean_difference": 0.00967, "mean_absolute_difference_as_percent_of_the_mean_size": 39.7, "mean_absolute_difference_in_changes_between_members_as_percent_of_their_mean_size": 30.0}}}]}